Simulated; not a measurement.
{"formula": "BaSiAs2", "space_group": "I-42d", "property": "orbital make-up of the electronic states", "method": {"name": "r²SCAN+rVV10, with Löwdin's projections of the states", "program": "our DFT code", "known_error": "In our tests on 61 crystals, our DFT code and VASP agreed within 0.05 eV on a centre and 1 point on a share nine times in ten, but another choice of orbitals often changes a share by 10 to 60% of itself, and typically moves a centre by 0.1 eV, or by 0.3 for an early metal's d and 0.7 for a metal's p."}, "notes": ["Our DFT code projects the states on free atoms' orbitals, made orthogonal by Löwdin's method, and our own script averages over energy, so counts and shares are approximate.", "A shell's centre is the mean energy of the middle 80% of its filled states, over all its element's atoms, and its marks are the means around their 10% and 90% points. Its count includes its share of the bonds, so a formally empty shell has one too.", "Energies are from the valence-band top, and states are counted down to −17 eV. A shell may have gaps between its marks, so its centre is a mean and needn't be a level. Weight in a distant band can pull a mark far out, and the centre too.", "The shares of the highest filled and the lowest empty state are means over any states that are degenerate with them. Those within 0.3 eV can differ, since a flatter band nearby can outweigh that state.", "The rest of the states lies in shells that aren't named, such as most elements' outer s, or in no orbital, as between the atoms. Most metals' empty p shells aren't projected on, so their neighbours' counts and shares take in part of that weight.", "The empty d shell of Ba is projected on for the shares, and not for the counts.", "The d shell of Ba is wide enough to take in part of the neighbours' states, so its weight in the filled states can be too high.", "These states are calculated without spin–orbit coupling, which would split Ba 5p."], "caution": "The crystal's structure or ground state is in some doubt; see the notes after the results.", "structure": {"cell": {"a": 7.331, "c": 7.954}, "sites": [["Ba", "4a", 0, 0, 0], ["Si", "4b", 0, 0, 0.5], ["As", "8d", 0.3483, 0.25, 0.125]], "relaxed_in": "r²SCAN+rVV10", "starting_structure": "a calculated one from the Alexandria database"}, "values": {"filled_shells": {"Ba 5p": {"electrons_per_atom": 6.0, "centre_eV": -13.91, "lower_mark_eV": -14.2, "upper_mark_eV": -13.1}, "Si 3p": {"electrons_per_atom": 2.5, "centre_eV": null, "lower_mark_eV": null, "upper_mark_eV": -2.1}, "As 4s": {"electrons_per_atom": 1.7, "centre_eV": -10.78, "lower_mark_eV": -13.1, "upper_mark_eV": -5.0}, "As 4p": {"electrons_per_atom": 4.1, "centre_eV": -2.76, "lower_mark_eV": -6.7, "upper_mark_eV": -1.1}}, "shares_within_0.3_eV_of_the_valence_band_top_percent": {"As 4p": 90, "Ba 5d": 3, "Si 3p": 1, "As 4s": 1, "the rest": 4}, "shares_within_0.3_eV_of_the_conduction_band_bottom_percent": {"Ba 5d": 46, "As 4p": 17, "Si 3p": 16, "As 4s": 5, "the rest": 16}, "shares_of_the_highest_filled_state_percent": {"As 4p": 93, "Ba 5d": 3, "Si 3p": 1, "the rest": 3}, "shares_of_the_lowest_empty_state_percent": {"Ba 5d": 45, "Si 3p": 26, "As 4p": 16, "As 4s": 5, "the rest": 8}}, "ground_state": {"method": "r²SCAN+rVV10", "program": "our DFT code", "energy_above_hull_meV_per_atom": 23, "magnetic_order": "none"}, "notes_on_the_results": {"notes": ["Part of Si 3p lies far down, among the s bands, which pull its lower mark down to −11.4 eV, and can pull its centre too, which comes out at −5.40 eV, so neither is given as a value.", "The highest energy at which Ba 5p holds most of the states is −13.64 eV, and the next band begins 0.20 eV above that.", "The remaining notes are on the crystal's structure and ground state.", "The crystal lies 23 meV per atom above another structure of this formula, one from Alexandria in space group C2/c.", "At its size, the gap in r²SCAN+rVV10 is typically 20 to 40% too narrow, by our tests, and can be under half the real one."]}, "run_times": {"this_property": ["Our DFT code, r²SCAN+rVV10 single point with density of states, 2 runs (8 atoms, 6×6×6 k-mesh, 11×11×11 k-mesh for the density of states): 24 to 26 s each on 16 vCPUs (AMD EPYC).", "Of these, the runs added for the analysis of the shells (methods run: r²SCAN+rVV10) used 6.4 vCPU-minutes.", "Of these, the runs added for the analysis of the band edges (methods run: r²SCAN+rVV10) used 6.9 vCPU-minutes.", "A calculation may also rest on runs that weren't added for it."]}}